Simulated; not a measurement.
{"material": "amorphous Sr₀.₈Si₀.₂O₁.₂ on InP", "family": "amorphous insulators on silicon, germanium and other cubic channels", "design": {"channel": "InP", "host": "Sr", "guest": "Si", "share": 0.2, "nitrogen": 0}, "what": "one cell of amorphous Sr₀.₈Si₀.₂O₁.₂", "formula": "Sr36O54Si9", "method": "Quenched from the melt with the learned potential PET-MAD, which also gave the vibrations, and relaxed with its cell in r²SCAN (our DFT code). The gap with vibrations is from one snapshot, so its difference from the gap at rest is noisy. A gap is at Γ. It passes over one filled level for every 20 anions, and up to as many empty ones that are spread over fewer than ten atoms. Our DFT code is version 0.2.0, and VASP is version 6.6.1, in our patched build r10. PET-MAD gives forces in two ways, as the gradient of its energy and by a quicker direct prediction, which needn't agree with it. This cell was quenched with the gradient, and the glasses in the method's own check against measurements with the direct forces. The optical permittivity is from r²SCAN in VASP.", "check_against_measurements": {"summary": "This method failed its check, against internal photoemission from one group on 12 channels and photoemission from seven groups on silicon. Between channels, a change in the insulator's conduction edge over the channel's valence edge was 0.68 eV off (root mean square), where 0.5 was allowed and predicting no change gives 0.70. A change of insulator was 0.69 eV off for electrons, against 0.64, and 0.87 for holes, against 0.92. Without silica, both were about twice as far off as predicting no change. Against internal photoemission, the conduction edges of insulators other than silica lay 0.5 eV too low on silicon, on average, and 0.5 eV too high on germanium. Barriers for holes were 0.7 eV too high on average, and Al₂O₃'s and HfO₂'s on silicon 0.9 to 2.3 eV too high. Nine of the alloy channels weren't compared, SiGe among them. The channel's gap, which the barrier for electrons subtracts, is unchecked, as are the density, the permittivity and the bonds.", "properties": {}}, "caveats": ["By our own rule, a cell is partly crystallised if its cations' strongest Bragg peak is over half a perfect crystal's. Glassy ones have 0.15 to 0.4 of it, and some lie between.", "The hybrid's gaps of these glasses can miss those of real films by about 2 eV either way. Silica's is 9.9 eV against a measured 8.9 (Afanas'ev and Stesmans, 2000)."], "quench_ps": 13.8, "partly_crystallised": false, "density_g_cm3": 4.066, "optical_permittivity_zz": 2.961, "gap_ev": {"r2scan": 3.087, "hse06": 4.043, "dielectric_dependent_pbe0": 5.521, "dielectric_dependent_pbe0_with_vibrations": 5.343}, "cations": {"Si": {"anions_around": 4.0, "median_bond_angstrom": 1.636}, "Sr": {"anions_around": 5.583, "median_bond_angstrom": 2.539}}, "largest_force_left_ev_angstrom": 0.035, "structure_from_learned_potential": {"lattice_angstrom": [[12.161, 0.0, 0.0], [0.0, 12.161, 0.0], [0.0, 0.0, 12.161]], "sites_fractional": [["Sr", 0.1088, 0.1784, 0.8993], ["Sr", 0.608, 0.1018, 0.5927], ["O", 0.6954, 0.2334, 0.9302], ["Si", 0.6997, 0.3333, 0.2753], ["Si", 0.4511, 0.0304, 0.1623], ["O", 0.3871, 0.6461, 0.7117], ["Sr", 0.7996, 0.3876, 0.8384], ["Si", 0.0005, 0.7089, 0.0559], ["O", 0.0495, 0.0889, 0.0671], ["O", 0.0702, 0.5753, 0.4079], ["Sr", 0.4457, 0.5732, 0.528], ["O", 0.5519, 0.9441, 0.1816], ["Sr", 0.4651, 0.5393, 0.1519], ["Si", 0.1027, 0.9499, 0.4157], ["O", 0.802, 0.4164, 0.2949], ["O", 0.4244, 0.3801, 0.0093], ["O", 0.7331, 0.2279, 0.7157], ["Sr", 0.8657, 0.1701, 0.0373], ["O", 0.4785, 0.1409, 0.2355], ["O", 0.2102, 0.3109, 0.0355], ["Sr", 0.4118, 0.0585, 0.8461], ["Sr", 0.4644, 0.8, 0.295], ["Sr", 0.0188, 0.7334, 0.5158], ["O", 0.6648, 0.7762, 0.9272], ["O", 0.837, 0.4592, 0.6459], ["O", 0.5583, 0.9514, 0.4481], ["O", 0.4313, 0.1695, 0.5481], ["O", 0.0831, 0.0573, 0.3358], ["Sr", 0.2027, 0.1605, 0.1852], ["O", 0.3502, 0.7056, 0.1729], ["Sr", 0.9062, 0.4743, 0.456], ["O", 0.6988, 0.5619, 0.8733], ["Si", 0.5461, 0.8492, 0.5351], ["O", 0.8993, 0.7677, 0.1221], ["Si", 0.6947, 0.6734, 0.4336], ["Sr", 0.8101, 0.8913, 0.4236], ["Sr", 0.2924, 0.8473, 0.0521], ["Sr", 0.3673, 0.0568, 0.4065], ["O", 0.8964, 0.8381, 0.7175], ["Sr", 0.4739, 0.4964, 0.8247], ["O", 0.3093, 0.888, 0.8469], ["O", 0.2008, 0.3803, 0.5994], ["Sr", 0.5564, 0.2471, 0.0705], ["Sr", 0.0722, 0.4647, 0.9647], ["Sr", 0.0099, 0.3419, 0.6745], ["Sr", 0.2943, 0.8333, 0.6367], ["O", 0.6032, 0.0741, 0.7987], ["O", 0.499, 0.4193, 0.6455], ["O", 0.327, 0.2331, 0.8696], ["O", 0.1354, 0.7366, 0.669], ["O", 0.8167, 0.9775, 0.245], ["O", 0.9944, 0.9396, 0.4949], ["O", 0.659, 0.7719, 0.5263], ["O", 0.9763, 0.6851, 0.9279], ["O", 0.4388, 0.7798, 0.4956], ["O", 0.0735, 0.1455, 0.7051], ["Sr", 0.6735, 0.3843, 0.5727], ["Si", 0.71, 0.1517, 0.8244], ["O", 0.2671, 0.2312, 0.3564], ["O", 0.0007, 0.295, 0.4693], ["Sr", 0.2008, 0.5529, 0.7119], ["O", 0.2727, 0.4431, 0.8695], ["O", 0.0257, 0.5046, 0.7827], ["O", 0.3651, 0.4959, 0.3546], ["Sr", 0.4499, 0.3153, 0.3667], ["Sr", 0.8982, 0.1684, 0.3689], ["Sr", 0.8298, 0.5955, 0.2146], ["O", 0.8295, 0.6733, 0.435], ["Sr", 0.9168, 0.0417, 0.6557], ["Sr", 0.1708, 0.6645, 0.2586], ["O", 0.1066, 0.7931, 0.0646], ["O", 0.212, 0.9679, 0.4925], ["O", 0.107, 0.8361, 0.3444], ["O", 0.8125, 0.0667, 0.8489], ["O", 0.3376, 0.9758, 0.2104], ["O", 0.5384, 0.8913, 0.6618], ["O", 0.6609, 0.2764, 0.3934], ["Sr", 0.7245, 0.8941, 0.7863], ["Sr", 0.6579, 0.077, 0.3117], ["O", 0.6389, 0.5598, 0.4676], ["O", 0.9559, 0.3059, 0.9266], ["Sr", 0.7136, 0.836, 0.1292], ["O", 0.4361, 0.0643, 0.0355], ["Sr", 0.1864, 0.416, 0.4083], ["O", 0.0264, 0.5941, 0.1225], ["Sr", 0.8768, 0.6284, 0.7594], ["Sr", 0.0672, 0.8288, 0.8231], ["Sr", 0.3553, 0.2955, 0.6736], ["Si", 0.6447, 0.6461, 0.9637], ["O", 0.7432, 0.229, 0.1982], ["O", 0.5896, 0.3847, 0.2172], ["O", 0.5099, 0.6318, 0.9618], ["O", 0.6608, 0.7259, 0.3136], ["Si", 0.3092, 0.3415, 0.9505], ["Sr", 0.1541, 0.1773, 0.5201], ["O", 0.6828, 0.6293, 0.0899], ["Sr", 0.0033, 0.9356, 0.1811], ["Sr", 0.4701, 0.7732, 0.8244], ["O", 0.7815, 0.0675, 0.4971]]}, "structure_after_r2scan": {"lattice_angstrom": [[12.566, 0.206, 0.324], [0.206, 12.338, -0.041], [0.324, -0.041, 11.262]], "sites_fractional": [["Sr", 0.1213, 0.1654, 0.8915], ["Sr", 0.6174, 0.1312, 0.5779], ["O", 0.7006, 0.219, 0.9402], ["Si", 0.6958, 0.3372, 0.2886], ["Si", 0.4745, 0.0327, 0.1481], ["O", 0.3698, 0.6407, 0.7056], ["Sr", 0.8004, 0.3777, 0.8604], ["Si", 0.9721, 0.7089, 0.0864], ["O", 0.1212, 0.0287, 0.0382], ["O", 0.0869, 0.5838, 0.4293], ["Sr", 0.4403, 0.5866, 0.5082], ["O", 0.5838, 0.9556, 0.1452], ["Sr", 0.4496, 0.5363, 0.1397], ["Si", 0.117, 0.9536, 0.4072], ["O", 0.7677, 0.4334, 0.3384], ["O", 0.405, 0.3785, 0.0067], ["O", 0.7653, 0.2041, 0.7154], ["Sr", 0.8605, 0.154, 0.0419], ["O", 0.4943, 0.1386, 0.2358], ["O", 0.2018, 0.3066, 0.054], ["Sr", 0.4204, 0.0506, 0.8087], ["Sr", 0.503, 0.7952, 0.248], ["Sr", 0.0126, 0.749, 0.5369], ["O", 0.6702, 0.7465, 0.8788], ["O", 0.8314, 0.4557, 0.6626], ["O", 0.5643, 0.967, 0.4473], ["O", 0.4212, 0.1324, 0.6007], ["O", 0.1006, 0.0643, 0.3254], ["Sr", 0.2367, 0.1445, 0.1792], ["O", 0.358, 0.7102, 0.1475], ["Sr", 0.9189, 0.4896, 0.4568], ["O", 0.7463, 0.5522, 0.955], ["Si", 0.542, 0.8637, 0.5335], ["O", 0.894, 0.7706, 0.1913], ["Si", 0.7013, 0.6879, 0.4711], ["Sr", 0.8206, 0.8774, 0.3844], ["Sr", 0.2652, 0.8686, 0.0573], ["Sr", 0.3788, 0.0465, 0.4215], ["O", 0.898, 0.8391, 0.7067], ["Sr", 0.4398, 0.4866, 0.8038], ["O", 0.3164, 0.8861, 0.851], ["O", 0.1811, 0.3741, 0.6004], ["Sr", 0.542, 0.2521, 0.0581], ["Sr", 0.0599, 0.4449, 0.9853], ["Sr", 0.0001, 0.3403, 0.6845], ["Sr", 0.2906, 0.8312, 0.6439], ["O", 0.6153, 0.0717, 0.7875], ["O", 0.4831, 0.4067, 0.6055], ["O", 0.3168, 0.2286, 0.8672], ["O", 0.1306, 0.7463, 0.6896], ["O", 0.8371, 0.0065, 0.1946], ["O", 0.9963, 0.9382, 0.4672], ["O", 0.6627, 0.8023, 0.5476], ["O", 0.9152, 0.7442, 0.9642], ["O", 0.4532, 0.7905, 0.474], ["O", 0.0566, 0.1406, 0.7008], ["Sr", 0.6773, 0.41, 0.5628], ["Si", 0.7194, 0.1336, 0.8284], ["O", 0.2863, 0.2268, 0.3674], ["O", 0.0015, 0.3035, 0.4535], ["Sr", 0.1789, 0.5562, 0.707], ["O", 0.2531, 0.4344, 0.8678], ["O", 0.0129, 0.5128, 0.8025], ["O", 0.3577, 0.4976, 0.3362], ["Sr", 0.4499, 0.3212, 0.3714], ["Sr", 0.9074, 0.1667, 0.3612], ["Sr", 0.7779, 0.5905, 0.1969], ["O", 0.8297, 0.6775, 0.484], ["Sr", 0.9092, 0.04, 0.6496], ["Sr", 0.1889, 0.668, 0.2601], ["O", 0.0917, 0.7601, 0.0785], ["O", 0.2077, 0.9733, 0.5015], ["O", 0.1438, 0.848, 0.323], ["O", 0.8045, 0.037, 0.8684], ["O", 0.3742, 0.968, 0.2084], ["O", 0.5069, 0.8909, 0.6717], ["O", 0.6434, 0.2706, 0.405], ["Sr", 0.7128, 0.8849, 0.7419], ["Sr", 0.6718, 0.0785, 0.2953], ["O", 0.6309, 0.5917, 0.5218], ["O", 0.9605, 0.2884, 0.9316], ["Sr", 0.755, 0.8632, 0.0603], ["O", 0.4433, 0.0827, 0.0228], ["Sr", 0.1836, 0.4122, 0.3967], ["O", 0.9753, 0.5809, 0.1186], ["Sr", 0.8648, 0.6338, 0.7841], ["Sr", 0.0444, 0.8451, 0.8431], ["Sr", 0.338, 0.2938, 0.6638], ["Si", 0.6478, 0.6411, 0.9653], ["O", 0.7689, 0.2456, 0.2134], ["O", 0.5958, 0.3854, 0.2139], ["O", 0.5359, 0.5896, 0.9309], ["O", 0.68, 0.7231, 0.3355], ["Si", 0.2945, 0.336, 0.9536], ["Sr", 0.1468, 0.1773, 0.514], ["O", 0.633, 0.6876, 0.1014], ["Sr", 0.0188, 0.9333, 0.1783], ["Sr", 0.4623, 0.7579, 0.8339], ["O", 0.7849, 0.0561, 0.4771]]}, "run_times": ["r²SCAN and HSE06 on the channel's crystal in our DFT code (8 atoms): 28 s on 16 vCPUs (AMD EPYC).", "melt and quench of the insulator on the channel with PET-MAD, 10 runs (243 atoms): 553 to 802 s each on 16 vCPUs (Intel Xeon).", "r²SCAN relaxation of the stack in our DFT code, 10 runs (243 atoms): 340 to 906 s each on 16 vCPUs (AMD EPYC, Intel Xeon).", "melt, quench and vibrations of the glass with PET-MAD, on its energy's gradient, 6 runs (99 atoms): 2,998 to 3,094 s each on 4 vCPUs (AMD EPYC).", "r²SCAN relaxation of the glass in our DFT code, 6 runs (99 atoms): 210 to 465 s each on 16 vCPUs (AMD EPYC, Intel Xeon).", "levels of the glass in our DFT code, once with HSE06 and twice with dielectric-dependent PBE0, 6 runs (99 atoms): 215 to 635 s each on 16 vCPUs (AMD EPYC, Intel Xeon)."]}